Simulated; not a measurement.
{"material": "amorphous AlN on InAs", "family": "amorphous insulators on silicon, germanium and other cubic channels", "design": {"channel": "InAs", "host": "Al", "guest": "Al", "share": 0.4, "nitrogen": 1}, "what": "one periodic stack of amorphous AlN and InAs(001), with two interfaces", "formula": "Al109In48As40N117", "method": "A stack is periodic, with two abrupt interfaces on InAs(001), and has no native oxide, interlayer, hydrogen or fixed charge. Both of the channel's faces end in In. The insulator has just enough extra anions to take the electrons of the faces' cut bonds. The insulator was melted and quenched between the faces by the learned potential PET-MAD, with every mass set to 25 u, under restraints that keep the channel whole, its back bonds free of anions, the anions apart and the film unpolarised. Then r²SCAN relaxed it for up to about eight steps at one k-point, with the channel's inner planes held, and lined up the two sides by the potentials at their atoms. The insulator's edges are medians over 6 cells of the glass alone, which PET-MAD quenched and r²SCAN relaxed. They are from PBE0 with 1/ε∞ of exact exchange, in one snapshot of PET-MAD's zero-point and 300 K vibrations. The channel's edges are HSE06's at r²SCAN's lattice, with the valence edge raised as spin–orbit coupling raises r²SCAN's. The code is our DFT code, but for the channel's lattice and spin–orbit shift and the glass's ε∞, which are VASP's.", "check_against_measurements": {"summary": "This method failed its check, against internal photoemission from one group on 12 channels and photoemission from seven groups on silicon. Between channels, a change in the insulator's conduction edge over the channel's valence edge was 0.68 eV off (root mean square), where 0.5 was allowed and predicting no change gives 0.70. A change of insulator was 0.69 eV off for electrons, against 0.64, and 0.87 for holes, against 0.92. Without silica, both were about twice as far off as predicting no change. Against internal photoemission, the conduction edges of insulators other than silica lay 0.5 eV too low on silicon, on average, and 0.5 eV too high on germanium. Barriers for holes were 0.7 eV too high on average, and Al₂O₃'s and HfO₂'s on silicon 0.9 to 2.3 eV too high. Nine of the alloy channels weren't compared, SiGe among them. The channel's gap, which the barrier for electrons subtracts, is unchecked, as are the density, the permittivity and the bonds.", "properties": {}}, "caveats": ["The potential feels no long-range field, and it sets where the ions near the interface end up, and so the interface's dipole. Melting eight pairs again in r²SCAN moved their mean barriers by up to 0.7 eV, and the standard errors leave that out.", "A stack has a gap if r²SCAN gives it over 0.3 eV at its one k-point. The others are averaged in, and the mean is unsound if they are the majority.", "By our own rule, a cell is partly crystallised if its cations' strongest Bragg peak is over half a perfect crystal's. Glassy ones have 0.15 to 0.4 of it, and some lie between.", "The hybrid's gaps of these glasses can miss those of real films by about 2 eV either way. Silica's is 9.9 eV against a measured 8.9 (Afanas'ev and Stesmans, 2000)."], "this_stack": {"electron_barrier_ev": 1.888, "hole_barrier_ev": 1.515, "r2scan_gap_at_one_k_point_ev": 0.818}, "mean_of_all_stacks": {"electron_barrier_ev": 2.413, "hole_barrier_ev": 0.99, "percent_with_a_gap": 70.0}, "partly_crystallised": false, "strongest_bragg_peak_of_the_cations": 0.122, "mean_atom_of_the_channel_faces": {"bonds_to_insulator_anions": 1.75, "bonds_to_insulator_cations": 0.688, "bonds_along_the_face": 0.0, "share_with_under_four_bonds": 0.25}, "largest_force_left_ev_angstrom": 1.006, "quench_ps": 13.8, "structure_from_learned_potential": {"lattice_angstrom": [[12.219, 0.0, 0.0], [0.0, 12.219, 0.0], [0.0, 0.0, 35.237]], "sites_fractional": [["In", 0.0011, 0.0026, 0.4297], ["In", 0.214, 0.2031, 0.437], ["In", 0.9826, 0.4933, 0.4319], ["In", 0.2503, 0.6878, 0.4526], ["In", 0.4521, 0.9822, 0.4347], ["In", 0.7763, 0.2849, 0.448], ["In", 0.5561, 0.5446, 0.4348], ["In", 0.6933, 0.7399, 0.4292], ["As", 0.1249, 0.3716, 0.3918], ["As", 0.3637, 0.1273, 0.3907], ["As", 0.1344, 0.8629, 0.3939], ["As", 0.385, 0.627, 0.3936], ["As", 0.6367, 0.3757, 0.396], ["As", 0.8678, 0.1381, 0.3955], ["As", 0.6, 0.8899, 0.387], ["As", 0.869, 0.6412, 0.3924], ["In", 0.9983, 0.2522, 0.3479], ["In", 0.2413, 0.9903, 0.3472], ["In", 0.0056, 0.7558, 0.3479], ["In", 0.2527, 0.5007, 0.35], ["In", 0.5067, 0.2572, 0.3492], ["In", 0.7514, 0.0065, 0.3491], ["In", 0.4932, 0.7479, 0.3454], ["In", 0.7542, 0.5019, 0.3486], ["As", 0.125, 0.125, 0.3034], ["As", 0.375, 0.375, 0.3034], ["As", 0.125, 0.625, 0.3034], ["As", 0.375, 0.875, 0.3034], ["As", 0.625, 0.125, 0.3034], ["As", 0.875, 0.375, 0.3034], ["As", 0.625, 0.625, 0.3034], ["As", 0.875, 0.875, 0.3034], ["In", 0.0, 0.0, 0.2601], ["In", 0.25, 0.25, 0.2601], ["In", 0.0, 0.5, 0.2601], ["In", 0.25, 0.75, 0.2601], ["In", 0.5, 0.0, 0.2601], ["In", 0.75, 0.25, 0.2601], ["In", 0.5, 0.5, 0.2601], ["In", 0.75, 0.75, 0.2601], ["As", 0.125, 0.375, 0.2167], ["As", 0.375, 0.125, 0.2167], ["As", 0.125, 0.875, 0.2167], ["As", 0.375, 0.625, 0.2167], ["As", 0.625, 0.375, 0.2167], ["As", 0.875, 0.125, 0.2167], ["As", 0.625, 0.875, 0.2167], ["As", 0.875, 0.625, 0.2167], ["In", 0.0, 0.25, 0.1734], ["In", 0.25, 0.0, 0.1734], ["In", 0.0, 0.75, 0.1734], ["In", 0.25, 0.5, 0.1734], ["In", 0.5, 0.25, 0.1734], ["In", 0.75, 0.0, 0.1734], ["In", 0.5, 0.75, 0.1734], ["In", 0.75, 0.5, 0.1734], ["As", 0.125, 0.125, 0.13], ["As", 0.375, 0.375, 0.13], ["As", 0.125, 0.625, 0.13], ["As", 0.375, 0.875, 0.13], ["As", 0.625, 0.125, 0.13], ["As", 0.875, 0.375, 0.13], ["As", 0.625, 0.625, 0.13], ["As", 0.875, 0.875, 0.13], ["In", 0.9998, 0.0022, 0.0856], ["In", 0.2483, 0.2562, 0.0872], ["In", 0.0002, 0.5005, 0.0897], ["In", 0.2432, 0.763, 0.086], ["In", 0.4901, 0.0095, 0.0865], ["In", 0.7475, 0.2518, 0.0846], ["In", 0.5016, 0.4992, 0.0845], ["In", 0.7393, 0.7593, 0.09], ["As", 0.1227, 0.3828, 0.0459], ["As", 0.3885, 0.154, 0.041], ["As", 0.136, 0.8993, 0.0385], ["As", 0.3775, 0.6413, 0.0416], ["As", 0.6251, 0.3751, 0.0374], ["As", 0.8829, 0.1348, 0.0394], ["As", 0.6168, 0.8813, 0.0447], ["As", 0.8708, 0.6336, 0.0521], ["In", 0.0063, 0.2702, 0.9936], ["In", 0.2398, 0.0859, 0.9952], ["In", 0.008, 0.7473, 0.012], ["In", 0.2507, 0.5088, 0.0032], ["In", 0.4895, 0.2808, 0.9846], ["In", 0.7585, 0.994, 0.0046], ["In", 0.515, 0.7512, 0.9967], ["In", 0.7817, 0.493, 0.0061], ["N", 0.364, 0.4724, 0.8358], ["Al", 0.5674, 0.2171, 0.52], ["N", 0.5623, 0.7893, 0.5367], ["N", 0.7501, 0.3, 0.8181], ["N", 0.4091, 0.0747, 0.5849], ["Al", 0.8621, 0.8211, 0.5723], ["N", 0.71, 0.8427, 0.4749], ["Al", 0.0228, 0.4689, 0.6365], ["Al", 0.8051, 0.3555, 0.6603], ["N", 0.776, 0.2154, 0.6776], ["Al", 0.5206, 0.0359, 0.6205], ["Al", 0.4787, 0.6397, 0.7278], ["Al", 0.0253, 0.6626, 0.6054], ["N", 0.7738, 0.9836, 0.8078], ["Al", 0.3958, 0.4748, 0.6621], ["Al", 0.7144, 0.499, 0.8452], ["N", 0.2252, 0.8644, 0.7541], ["N", 0.4015, 0.675, 0.7736], ["N", 0.848, 0.9983, 0.6486], ["N", 0.3601, 0.6306, 0.6498], ["N", 0.7983, 0.546, 0.7987], ["N", 0.9691, 0.8095, 0.6098], ["Al", 0.2391, 0.3368, 0.6438], ["N", 0.7729, 0.1613, 0.5806], ["Al", 0.798, 0.7496, 0.8714], ["N", 0.9368, 0.1507, 0.5113], ["N", 0.7736, 0.917, 0.9548], ["Al", 0.6186, 0.5193, 0.6949], ["N", 0.1689, 0.2975, 0.4857], ["Al", 0.3986, 0.9848, 0.9136], ["Al", 0.1156, 0.0701, 0.5739], ["Al", 0.4713, 0.3875, 0.8105], ["Al", 0.7082, 0.7761, 0.7211], ["N", 0.4097, 0.0548, 0.7287], ["N", 0.3198, 0.8538, 0.5621], ["N", 0.7491, 0.561, 0.951], ["N", 0.0617, 0.5291, 0.5035], ["N", 0.7437, 0.7352, 0.5909], ["Al", 0.9817, 0.1234, 0.8732], ["Al", 0.1752, 0.9594, 0.9185], ["N", 0.3189, 0.4173, 0.5325], ["Al", 0.3209, 0.958, 0.5989], ["N", 0.2825, 0.0513, 0.9395], ["Al", 0.7668, 0.8316, 0.7984], ["N", 0.9572, 0.9097, 0.4786], ["N", 0.8278, 0.7793, 0.7539], ["Al", 0.4011, 0.2115, 0.6169], ["Al", 0.4778, 0.0255, 0.826], ["Al", 0.8713, 0.6338, 0.9308], ["Al", 0.5285, 0.8163, 0.7703], ["N", 0.5414, 0.7661, 0.6274], ["N", 0.538, 0.9841, 0.935], ["Al", 0.7097, 0.0315, 0.5618], ["N", 0.7558, 0.7995, 0.6705], ["Al", 0.2028, 0.1657, 0.9158], ["N", 0.1412, 0.4872, 0.8608], ["Al", 0.2567, 0.3782, 0.8572], ["N", 0.9842, 0.3916, 0.8156], ["Al", 0.6836, 0.0235, 0.7659], ["Al", 0.6362, 0.4805, 0.5963], ["Al", 0.1898, 0.4476, 0.4939], ["N", 0.6953, 0.1347, 0.8726], ["Al", 0.2226, 0.5899, 0.6703], ["N", 0.6013, 0.0597, 0.527], ["N", 0.5278, 0.4977, 0.9063], ["Al", 0.6184, 0.1788, 0.6771], ["N", 0.4418, 0.0774, 0.8729], ["Al", 0.1211, 0.0802, 0.747], ["Al", 0.0394, 0.2515, 0.8017], ["N", 0.155, 0.2243, 0.9642], ["N", 0.9981, 0.1158, 0.8183], ["Al", 0.1228, 0.8948, 0.7139], ["Al", 0.9027, 0.6617, 0.781], ["Al", 0.6406, 0.8783, 0.9287], ["Al", 0.6435, 0.4221, 0.5216], ["N", 0.1186, 0.3723, 0.6169], ["Al", 0.2113, 0.7999, 0.8665], ["Al", 0.5233, 0.6384, 0.5322], ["Al", 0.1145, 0.636, 0.8414], ["Al", 0.8453, 0.3939, 0.794], ["Al", 0.9056, 0.8566, 0.6533], ["Al", 0.9098, 0.8901, 0.7336], ["Al", 0.9021, 0.9151, 0.9274], ["N", 0.2155, 0.4978, 0.7703], ["Al", 0.4429, 0.0589, 0.5309], ["N", 0.515, 0.2955, 0.85], ["N", 0.967, 0.5895, 0.7316], ["N", 0.6336, 0.0262, 0.6791], ["Al", 0.3336, 0.4225, 0.7322], ["Al", 0.3092, 0.5776, 0.8018], ["N", 0.1288, 0.0784, 0.8832], ["Al", 0.2402, 0.3458, 0.9476], ["N", 0.899, 0.7197, 0.5308], ["N", 0.7404, 0.3737, 0.6149], ["N", 0.3744, 0.6725, 0.5175], ["Al", 0.6545, 0.2562, 0.5977], ["N", 0.416, 0.1954, 0.512], ["N", 0.0652, 0.9575, 0.5444], ["N", 0.0255, 0.1466, 0.6127], ["Al", 0.3202, 0.0619, 0.6836], ["Al", 0.4244, 0.7954, 0.6588], ["N", 0.2792, 0.5212, 0.4619], ["N", 0.0544, 0.8972, 0.9406], ["N", 0.1338, 0.0627, 0.4696], ["Al", 0.9659, 0.8721, 0.8545], ["Al", 0.0992, 0.8607, 0.5842], ["N", 0.6049, 0.2287, 0.7264], ["Al", 0.5831, 0.3572, 0.8953], ["N", 0.8289, 0.0318, 0.7382], ["Al", 0.7921, 0.0721, 0.6906], ["N", 0.2863, 0.2891, 0.8992], ["Al", 0.4058, 0.7368, 0.909], ["Al", 0.581, 0.1051, 0.9073], ["Al", 0.2537, 0.2324, 0.7807], ["N", 0.3082, 0.8616, 0.9005], ["N", 0.2316, 0.0798, 0.788], ["N", 0.4652, 0.7069, 0.861], ["N", 0.6116, 0.5617, 0.6441], ["N", 0.5409, 0.5185, 0.4967], ["N", 0.0556, 0.679, 0.7942], ["N", 0.9982, 0.6477, 0.9641], ["N", 0.9387, 0.2651, 0.885], ["N", 0.734, 0.5057, 0.5531], ["N", 0.6377, 0.9572, 0.601], ["Al", 0.4253, 0.4171, 0.5711], ["N", 0.6854, 0.8643, 0.8771], ["Al", 0.4183, 0.8211, 0.524], ["N", 0.904, 0.3989, 0.9736], ["Al", 0.7572, 0.9974, 0.8603], ["Al", 0.0339, 0.6793, 0.6933], ["N", 0.1121, 0.8905, 0.8385], ["Al", 0.2472, 0.7332, 0.5415], ["N", 0.8749, 0.3382, 0.747], ["N", 0.6305, 0.642, 0.7314], ["Al", 0.8208, 0.4299, 0.927], ["N", 0.9513, 0.3934, 0.6768], ["N", 0.1849, 0.6747, 0.7142], ["N", 0.8974, 0.7681, 0.9086], ["Al", 0.934, 0.0064, 0.5197], ["N", 0.6187, 0.9002, 0.7419], ["N", 0.6335, 0.7511, 0.8028], ["N", 0.5508, 0.7383, 0.9386], ["Al", 0.6321, 0.6064, 0.9215], ["N", 0.1218, 0.6964, 0.8898], ["Al", 0.7367, 0.2985, 0.7252], ["Al", 0.4211, 0.2243, 0.8845], ["N", 0.3659, 0.4021, 0.972], ["Al", 0.5168, 0.9567, 0.7052], ["N", 0.888, 0.399, 0.4677], ["Al", 0.4868, 0.1808, 0.752], ["N", 0.2768, 0.18, 0.6509], ["Al", 0.8441, 0.431, 0.5814], ["N", 0.4495, 0.9372, 0.4916], ["N", 0.728, 0.3885, 0.889], ["N", 0.5049, 0.5513, 0.5761], ["Al", 0.6057, 0.7507, 0.8536], ["Al", 0.6118, 0.8167, 0.5838], ["N", 0.8169, 0.9372, 0.5437], ["Al", 0.0404, 0.7532, 0.9275], ["Al", 0.3851, 0.7623, 0.8201], ["Al", 0.1068, 0.9155, 0.4939], ["N", 0.1842, 0.2962, 0.8202], ["N", 0.4071, 0.9541, 0.654], ["Al", 0.8408, 0.832, 0.4978], ["Al", 0.4097, 0.5026, 0.9364], ["Al", 0.8796, 0.1153, 0.6163], ["Al", 0.9933, 0.3007, 0.7178], ["Al", 0.8339, 0.2318, 0.5347], ["N", 0.9972, 0.8287, 0.6944], ["N", 0.5492, 0.1891, 0.6312], ["Al", 0.0471, 0.6753, 0.5204], ["Al", 0.7053, 0.9325, 0.6465], ["N", 0.3278, 0.6183, 0.9261], ["Al", 0.1118, 0.83, 0.7895], ["N", 0.9347, 0.3401, 0.5544], ["N", 0.1589, 0.7694, 0.4962], ["Al", 0.7947, 0.2639, 0.8675], ["N", 0.0267, 0.9497, 0.7621], ["N", 0.5778, 0.5062, 0.8173], ["N", 0.4352, 0.7864, 0.7118], ["Al", 0.9626, 0.4199, 0.5103], ["N", 0.5651, 0.108, 0.7939], ["N", 0.0815, 0.6061, 0.6507], ["N", 0.8768, 0.7764, 0.8291], ["Al", 0.0125, 0.4965, 0.953], ["N", 0.3865, 0.3021, 0.7667], ["Al", 0.1275, 0.4325, 0.8073], ["Al", 0.0847, 0.1767, 0.503], ["N", 0.1218, 0.7076, 0.5685], ["Al", 0.9935, 0.4067, 0.87], ["N", 0.2517, 0.7008, 0.8289], ["Al", 0.1425, 0.0907, 0.6457], ["N", 0.3811, 0.3696, 0.6206], ["Al", 0.111, 0.5971, 0.7524], ["N", 0.7024, 0.2841, 0.5048], ["N", 0.7381, 0.4365, 0.7008], ["Al", 0.6839, 0.6993, 0.6382], ["N", 0.1639, 0.1967, 0.5513], ["Al", 0.3815, 0.5225, 0.4992], ["Al", 0.4841, 0.6294, 0.6192], ["N", 0.4252, 0.9012, 0.8015], ["N", 0.6989, 0.6352, 0.8746], ["N", 0.528, 0.2422, 0.9263], ["N", 0.901, 0.9907, 0.8809], ["N", 0.1581, 0.4728, 0.9482], ["N", 0.4656, 0.494, 0.7108], ["Al", 0.8789, 0.4747, 0.7164], ["Al", 0.816, 0.6269, 0.5623], ["N", 0.9217, 0.5503, 0.5994], ["Al", 0.3258, 0.9754, 0.7663], ["N", 0.2605, 0.4376, 0.6853], ["Al", 0.6316, 0.2095, 0.8275], ["Al", 0.2856, 0.2673, 0.5224], ["Al", 0.137, 0.0439, 0.8307], ["N", 0.176, 0.9761, 0.6122], ["N", 0.1661, 0.0324, 0.6975], ["N", 0.565, 0.336, 0.5619], ["Al", 0.9049, 0.0389, 0.7855], ["N", 0.9367, 0.5075, 0.9057], ["Al", 0.6574, 0.6043, 0.7838], ["N", 0.0944, 0.2308, 0.7495], ["Al", 0.0636, 0.2792, 0.5823], ["Al", 0.302, 0.7496, 0.7358], ["Al", 0.1945, 0.5728, 0.9085], ["Al", 0.4814, 0.5528, 0.8569], ["Al", 0.6053, 0.9114, 0.5032]]}, "structure_after_r2scan": {"lattice_angstrom": [[12.219, 0.0, 0.0], [0.0, 12.219, 0.0], [0.0, 0.0, 35.237]], "sites_fractional": [["In", 0.0233, 0.978, 0.4312], ["In", 0.2167, 0.2194, 0.4269], ["In", 0.9954, 0.4852, 0.4352], ["In", 0.2865, 0.6467, 0.4581], ["In", 0.4005, 0.0204, 0.4569], ["In", 0.7952, 0.2591, 0.4461], ["In", 0.4992, 0.4758, 0.4344], ["In", 0.7367, 0.7694, 0.4189], ["As", 0.1244, 0.379, 0.3869], ["As", 0.3675, 0.1133, 0.3908], ["As", 0.1445, 0.8439, 0.391], ["As", 0.3964, 0.6296, 0.393], ["As", 0.6387, 0.355, 0.3956], ["As", 0.8847, 0.1181, 0.3957], ["As", 0.6017, 0.9045, 0.3893], ["As", 0.877, 0.6259, 0.3915], ["In", 0.9953, 0.2469, 0.3475], ["In", 0.2373, 0.9849, 0.3471], ["In", 0.0033, 0.7532, 0.3471], ["In", 0.26, 0.509, 0.3488], ["In", 0.5035, 0.2495, 0.3489], ["In", 0.7517, 0.002, 0.3486], ["In", 0.5074, 0.7605, 0.3464], ["In", 0.7466, 0.4958, 0.3493], ["As", 0.125, 0.125, 0.3034], ["As", 0.375, 0.375, 0.3034], ["As", 0.125, 0.625, 0.3034], ["As", 0.375, 0.875, 0.3034], ["As", 0.625, 0.125, 0.3034], ["As", 0.875, 0.375, 0.3034], ["As", 0.625, 0.625, 0.3034], ["As", 0.875, 0.875, 0.3034], ["In", 0.0, 0.0, 0.2601], ["In", 0.25, 0.25, 0.2601], ["In", 0.0, 0.5, 0.2601], ["In", 0.25, 0.75, 0.2601], ["In", 0.5, 0.0, 0.2601], ["In", 0.75, 0.25, 0.2601], ["In", 0.5, 0.5, 0.2601], ["In", 0.75, 0.75, 0.2601], ["As", 0.125, 0.375, 0.2167], ["As", 0.375, 0.125, 0.2167], ["As", 0.125, 0.875, 0.2167], ["As", 0.375, 0.625, 0.2167], ["As", 0.625, 0.375, 0.2167], ["As", 0.875, 0.125, 0.2167], ["As", 0.625, 0.875, 0.2167], ["As", 0.875, 0.625, 0.2167], ["In", 0.0, 0.25, 0.1734], ["In", 0.25, 0.0, 0.1734], ["In", 0.0, 0.75, 0.1734], ["In", 0.25, 0.5, 0.1734], ["In", 0.5, 0.25, 0.1734], ["In", 0.75, 0.0, 0.1734], ["In", 0.5, 0.75, 0.1734], ["In", 0.75, 0.5, 0.1734], ["As", 0.125, 0.125, 0.13], ["As", 0.375, 0.375, 0.13], ["As", 0.125, 0.625, 0.13], ["As", 0.375, 0.875, 0.13], ["As", 0.625, 0.125, 0.13], ["As", 0.875, 0.375, 0.13], ["As", 0.625, 0.625, 0.13], ["As", 0.875, 0.875, 0.13], ["In", 0.0037, 0.9963, 0.0856], ["In", 0.2542, 0.2498, 0.0865], ["In", 0.0044, 0.4967, 0.0885], ["In", 0.2501, 0.7547, 0.0853], ["In", 0.4965, 0.0023, 0.0863], ["In", 0.7524, 0.2457, 0.0841], ["In", 0.5049, 0.4949, 0.0838], ["In", 0.7464, 0.7517, 0.0889], ["As", 0.1251, 0.3715, 0.0444], ["As", 0.3922, 0.1398, 0.0402], ["As", 0.138, 0.8887, 0.0381], ["As", 0.3796, 0.6306, 0.0382], ["As", 0.629, 0.3649, 0.0364], ["As", 0.8842, 0.1205, 0.0377], ["As", 0.6206, 0.8712, 0.0431], ["As", 0.875, 0.6264, 0.0487], ["In", 0.0174, 0.2445, 0.993], ["In", 0.2461, 0.0566, 0.9952], ["In", 0.0142, 0.7365, 0.0072], ["In", 0.2614, 0.4858, 0.0008], ["In", 0.5001, 0.2537, 0.984], ["In", 0.7649, 0.9736, 0.0016], ["In", 0.5246, 0.738, 0.9947], ["In", 0.7947, 0.4721, 0.0049], ["N", 0.3804, 0.4381, 0.8349], ["Al", 0.5919, 0.172, 0.5171], ["N", 0.5822, 0.7493, 0.5346], ["N", 0.7675, 0.2581, 0.8166], ["N", 0.4283, 0.0372, 0.5854], ["Al", 0.8805, 0.7795, 0.5716], ["N", 0.7283, 0.8087, 0.4742], ["Al", 0.0424, 0.4268, 0.6357], ["Al", 0.8217, 0.3155, 0.659], ["N", 0.793, 0.1752, 0.676], ["Al", 0.5429, 0.996, 0.6218], ["Al", 0.497, 0.6037, 0.7274], ["Al", 0.0426, 0.6217, 0.605], ["N", 0.7916, 0.9475, 0.8064], ["Al", 0.4137, 0.4357, 0.6617], ["Al", 0.7305, 0.4676, 0.8449], ["N", 0.2427, 0.8275, 0.7526], ["N", 0.4181, 0.64, 0.7724], ["N", 0.8656, 0.9588, 0.6468], ["N", 0.3775, 0.5892, 0.6474], ["N", 0.8145, 0.5086, 0.7976], ["N", 0.9861, 0.7684, 0.6092], ["Al", 0.2579, 0.297, 0.6431], ["N", 0.794, 0.1214, 0.5779], ["Al", 0.8125, 0.7169, 0.8702], ["N", 0.9615, 0.1088, 0.5072], ["N", 0.7885, 0.8867, 0.9534], ["Al", 0.6368, 0.4822, 0.6944], ["N", 0.1886, 0.2587, 0.4836], ["Al", 0.4124, 0.9529, 0.9138], ["Al", 0.1366, 0.0288, 0.5728], ["Al", 0.4879, 0.3523, 0.8105], ["Al", 0.7252, 0.739, 0.7203], ["N", 0.4264, 0.0159, 0.7274], ["N", 0.342, 0.8089, 0.5657], ["N", 0.7643, 0.5328, 0.9488], ["N", 0.089, 0.4917, 0.4994], ["N", 0.7615, 0.693, 0.5894], ["Al", 0.9984, 0.088, 0.8718], ["Al", 0.1911, 0.9262, 0.9179], ["N", 0.3401, 0.3681, 0.5331], ["Al", 0.3405, 0.9183, 0.601], ["N", 0.2959, 0.0191, 0.9395], ["Al", 0.7863, 0.7956, 0.7976], ["N", 0.9767, 0.8705, 0.4769], ["N", 0.845, 0.742, 0.7529], ["Al", 0.4213, 0.1715, 0.6179], ["Al", 0.4929, 0.9909, 0.8261], ["Al", 0.8873, 0.6033, 0.9291], ["Al", 0.548, 0.7838, 0.7712], ["N", 0.5583, 0.7254, 0.625], ["N", 0.5525, 0.9506, 0.9347], ["Al", 0.7305, 0.9902, 0.5604], ["N", 0.7732, 0.7609, 0.6692], ["Al", 0.2166, 0.1331, 0.9154], ["N", 0.157, 0.4542, 0.8591], ["Al", 0.2724, 0.3447, 0.8567], ["N", 0.0011, 0.3557, 0.8143], ["Al", 0.7004, 0.9875, 0.7649], ["Al", 0.6625, 0.4482, 0.5967], ["Al", 0.2175, 0.4059, 0.4924], ["N", 0.7105, 0.0994, 0.8722], ["Al", 0.2402, 0.5493, 0.6694], ["N", 0.6224, 0.0196, 0.5253], ["N", 0.543, 0.4653, 0.9053], ["Al", 0.6369, 0.1382, 0.6761], ["N", 0.4568, 0.0443, 0.8727], ["Al", 0.1386, 0.0461, 0.7464], ["Al", 0.0568, 0.2159, 0.8011], ["N", 0.1652, 0.1945, 0.9627], ["N", 0.0164, 0.0792, 0.8167], ["Al", 0.1366, 0.8611, 0.7142], ["Al", 0.9194, 0.6245, 0.7802], ["Al", 0.6558, 0.8456, 0.9273], ["Al", 0.6616, 0.3806, 0.5204], ["N", 0.1397, 0.3332, 0.6148], ["Al", 0.2265, 0.766, 0.8654], ["Al", 0.5481, 0.5993, 0.5307], ["Al", 0.1295, 0.6022, 0.8397], ["Al", 0.8611, 0.3555, 0.7935], ["Al", 0.9228, 0.8166, 0.6528], ["Al", 0.927, 0.8519, 0.7327], ["Al", 0.9173, 0.8833, 0.9264], ["N", 0.2328, 0.4614, 0.7693], ["Al", 0.4672, 0.0158, 0.5346], ["N", 0.5314, 0.2602, 0.8496], ["N", 0.9842, 0.5504, 0.73], ["N", 0.6457, 0.9846, 0.676], ["Al", 0.3505, 0.386, 0.7319], ["Al", 0.3254, 0.5427, 0.8009], ["N", 0.1459, 0.0437, 0.8822], ["Al", 0.2519, 0.315, 0.9471], ["N", 0.9183, 0.6787, 0.5296], ["N", 0.7591, 0.3333, 0.6127], ["N", 0.3911, 0.6324, 0.5178], ["Al", 0.6732, 0.2153, 0.5955], ["N", 0.4341, 0.1414, 0.505], ["N", 0.086, 0.9156, 0.5436], ["N", 0.0446, 0.1069, 0.6103], ["Al", 0.3363, 0.0224, 0.6831], ["Al", 0.4411, 0.7535, 0.6566], ["N", 0.3226, 0.4714, 0.4614], ["N", 0.0695, 0.8632, 0.9399], ["N", 0.1684, 0.0156, 0.4701], ["Al", 0.9834, 0.8333, 0.855], ["Al", 0.1157, 0.8212, 0.5846], ["N", 0.6236, 0.1858, 0.7254], ["Al", 0.5991, 0.3247, 0.8945], ["N", 0.8459, 0.9926, 0.7366], ["Al", 0.8105, 0.0328, 0.689], ["N", 0.301, 0.2563, 0.8987], ["Al", 0.4208, 0.7047, 0.9075], ["Al", 0.5959, 0.0722, 0.9072], ["Al", 0.2723, 0.1964, 0.7807], ["N", 0.323, 0.8295, 0.8991], ["N", 0.2494, 0.0438, 0.7871], ["N", 0.4808, 0.6733, 0.8594], ["N", 0.6319, 0.524, 0.643], ["N", 0.5585, 0.479, 0.4954], ["N", 0.072, 0.6433, 0.7923], ["N", 0.0127, 0.6184, 0.9628], ["N", 0.9555, 0.2301, 0.883], ["N", 0.7536, 0.4644, 0.5516], ["N", 0.6564, 0.917, 0.599], ["Al", 0.4494, 0.3699, 0.5718], ["N", 0.7001, 0.8313, 0.8755], ["Al", 0.4363, 0.7819, 0.5267], ["N", 0.9145, 0.3728, 0.9723], ["Al", 0.774, 0.9635, 0.8592], ["Al", 0.0528, 0.6405, 0.6924], ["N", 0.128, 0.8555, 0.8372], ["Al", 0.2658, 0.695, 0.5438], ["N", 0.8911, 0.3006, 0.7459], ["N", 0.6488, 0.6043, 0.7302], ["Al", 0.8333, 0.4018, 0.9261], ["N", 0.9684, 0.352, 0.6754], ["N", 0.2034, 0.6352, 0.7127], ["N", 0.9139, 0.7373, 0.9065], ["Al", 0.9561, 0.9655, 0.5192], ["N", 0.6348, 0.8637, 0.7404], ["N", 0.6525, 0.716, 0.8016], ["N", 0.5647, 0.7076, 0.9369], ["Al", 0.6461, 0.5762, 0.9204], ["N", 0.1353, 0.6637, 0.8878], ["Al", 0.7543, 0.2585, 0.7241], ["Al", 0.4362, 0.1915, 0.8845], ["N", 0.3769, 0.3741, 0.9707], ["Al", 0.5311, 0.915, 0.704], ["N", 0.9052, 0.3745, 0.466], ["Al", 0.5042, 0.1423, 0.7515], ["N", 0.295, 0.1405, 0.65], ["Al", 0.8652, 0.3883, 0.5792], ["N", 0.4591, 0.8997, 0.495], ["N", 0.7443, 0.3558, 0.8873], ["N", 0.527, 0.5075, 0.5745], ["Al", 0.6213, 0.7166, 0.8523], ["Al", 0.6314, 0.7763, 0.582], ["N", 0.8388, 0.8964, 0.5428], ["Al", 0.0562, 0.7199, 0.926], ["Al", 0.4002, 0.7273, 0.8187], ["Al", 0.1274, 0.8731, 0.4931], ["N", 0.202, 0.2617, 0.8194], ["N", 0.4225, 0.9136, 0.6525], ["Al", 0.859, 0.7938, 0.4977], ["Al", 0.4243, 0.472, 0.9354], ["Al", 0.8986, 0.0752, 0.6144], ["Al", 0.0107, 0.2644, 0.7175], ["Al", 0.8579, 0.1892, 0.5318], ["N", 0.0153, 0.7905, 0.6936], ["N", 0.5701, 0.1506, 0.6299], ["Al", 0.0679, 0.6363, 0.5203], ["Al", 0.7236, 0.8926, 0.6449], ["N", 0.3415, 0.5855, 0.9232], ["Al", 0.1298, 0.7933, 0.7886], ["N", 0.9571, 0.2996, 0.5513], ["N", 0.1809, 0.7279, 0.4964], ["Al", 0.8105, 0.229, 0.8668], ["N", 0.0446, 0.9132, 0.7603], ["N", 0.5942, 0.4715, 0.8164], ["N", 0.4521, 0.7472, 0.7092], ["Al", 0.9876, 0.3804, 0.5078], ["N", 0.5811, 0.0704, 0.7936], ["N", 0.0989, 0.5651, 0.6498], ["N", 0.8945, 0.7394, 0.8281], ["Al", 0.0254, 0.4669, 0.9522], ["N", 0.4048, 0.2656, 0.7657], ["Al", 0.1442, 0.3971, 0.8066], ["Al", 0.1121, 0.1304, 0.5008], ["N", 0.1388, 0.668, 0.5683], ["Al", 0.0083, 0.3728, 0.8691], ["N", 0.2667, 0.6674, 0.8271], ["Al", 0.1597, 0.0521, 0.6448], ["N", 0.4026, 0.3287, 0.6208], ["Al", 0.128, 0.5596, 0.7513], ["N", 0.7237, 0.2442, 0.5018], ["N", 0.7546, 0.3961, 0.699], ["Al", 0.7001, 0.6622, 0.6372], ["N", 0.1861, 0.1538, 0.5491], ["Al", 0.4046, 0.4792, 0.5055], ["Al", 0.5026, 0.5872, 0.6177], ["N", 0.4421, 0.8664, 0.8009], ["N", 0.7137, 0.6032, 0.8733], ["N", 0.5434, 0.2106, 0.9257], ["N", 0.9179, 0.9562, 0.8794], ["N", 0.1702, 0.4421, 0.9461], ["N", 0.4828, 0.4582, 0.7099], ["Al", 0.8952, 0.4357, 0.7154], ["Al", 0.8369, 0.5849, 0.5615], ["N", 0.9418, 0.5084, 0.5969], ["Al", 0.3425, 0.9386, 0.7655], ["N", 0.2784, 0.3981, 0.6844], ["Al", 0.6469, 0.1724, 0.8275], ["Al", 0.3053, 0.221, 0.5207], ["Al", 0.1539, 0.0081, 0.8299], ["N", 0.1934, 0.9365, 0.6118], ["N", 0.1817, 0.9967, 0.6965], ["N", 0.5806, 0.2842, 0.5576], ["Al", 0.9227, 0.0021, 0.7842], ["N", 0.9507, 0.4761, 0.9039], ["Al", 0.6747, 0.5686, 0.7829], ["N", 0.1119, 0.196, 0.7486], ["Al", 0.085, 0.2385, 0.5806], ["Al", 0.3194, 0.7124, 0.7343], ["Al", 0.2071, 0.5397, 0.9068], ["Al", 0.4972, 0.5193, 0.856], ["Al", 0.6168, 0.8737, 0.5002]]}, "definitions": "The barrier for holes is the channel's valence edge less the insulator's, and that for electrons is the insulator's conduction edge less the channel's. By our own rule, the glass's valence edge passes over one filled level for every 20 anions, which in oxides usually puts it 0.2 to 0.7 eV under the highest, and with nitrogen can put it further. Its conduction edge passes over up to as many empty levels that are spread over fewer than ten atoms.", "run_times": ["r²SCAN and HSE06 on the channel's crystal in our DFT code (8 atoms): 52 s on 16 vCPUs (AMD EPYC).", "melt, quench and vibrations of the glass with PET-MAD, 6 runs (142 atoms): 3,089 to 3,964 s each on 4 vCPUs (AMD EPYC).", "r²SCAN relaxation of the glass in our DFT code, 6 runs (142 atoms): 77 to 174 s each on 16 vCPUs (AMD EPYC, Intel Xeon).", "levels of the glass in our DFT code, once with HSE06 and twice with dielectric-dependent PBE0, 6 runs (142 atoms): 147 to 551 s each on 16 vCPUs (AMD EPYC, Intel Xeon).", "melt and quench of the insulator on the channel with PET-MAD, 10 runs (314 atoms): 1,014 to 2,041 s each on 16 vCPUs (AMD EPYC, Intel Xeon).", "r²SCAN relaxation of the stack in our DFT code, 10 runs (314 atoms): 336 to 679 s each on 16 vCPUs (AMD EPYC, Intel Xeon)."]}